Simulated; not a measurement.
{"formula": "PtRuO4", "space_group": "Cmmm", "property": "altermagnetism and spin splitting", "method": {"name": "r²SCAN", "program": "dft", "known_error": "Its classing of a given order agreed with a second analysis for all 137 antiferromagnets in our tests, so it is as sure as the calculated order and structure."}, "notes": ["These values belong to the calculated collinear order, which may well not be the real one, and another order would have others.", "The values leave out spin–orbit coupling.", "The remaining notes are on the crystal's structure and ground state.", "The ground state's two gaps alone don't show whether spin–orbit coupling has inverted the bands.", "Without a U, r²SCAN can turn an insulating oxide or halide with moments into a metal.", "The magnetic orders were compared without spin–orbit coupling, which is strong on Ru, and can change which is lowest.", "r²SCAN can give a metal moments that are too large, or that the real one lacks, and can choose the wrong order."], "structure": {"cell": {"a": 6.388, "b": 6.422, "c": 3.136}, "sites": [["Pt", "2a", 0, 0, 0], ["Ru", "2c", 0.5, 0, 0.5], ["O", "4g", 0.3114, 0, 0], ["O", "4j", 0, 0.1944, 0.5]], "relaxed_in": "r²SCAN", "starting_structure": "a calculated one from the Open Quantum Materials Database"}, "values": {"is_altermagnet": false, "largest_spin_moment_within_a_sphere_μB": 0.93}, "ground_state": {"method": "r²SCAN", "program": "dft", "energy_above_hull_meV_per_atom": 7, "magnetic_order": "antiferromagnetic"}, "notes_on_the_results": {"notes": ["In the calculated order, spins are opposed in all of the Ru–Ru pairs at 3.14 Å and in all at 4.53 Å. The real crystal's pattern can be another.", "It isn't an altermagnet, since a translation takes one spin's atoms to the other's, which makes the two spins' bands the same at every k-point. None of the orders that were searched is one.", "The remaining notes are on the crystal's structure and ground state.", "The crystal's relaxation began in space group P2/m with 6 atoms in the primitive cell, and ended within 0.03 Å of the higher symmetry of space group Cmmm.", "The crystal lies 7 meV per atom above another structure of this formula, one from Alexandria in space group I4_1md."]}}